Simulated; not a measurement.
{"formula": "CuH", "space_group": "P6_3mc", "property": "relaxed structure and ground state", "method": {"name": "optB88-vdW", "program": "VASP 6.6.1", "in_general": "The crystal is relaxed with density functional theory in VASP, a plane-wave PAW code, using optB88-vdW, a nonlocal van der Waals functional, with spin. DFT starts from a learned potential's guess (PET-MAD or PET-OMat) where that lies near the starting structure, and from the starting structure too where the guess goes far. A few collinear magnetic orders are tried wherever a moment survives, and the relaxation keeps the starting symmetry unless such an order lowers it. All this is at 0 K, for perfectly ordered crystals, without zero-point energy, spin–orbit coupling or a Hubbard U. VASP gives the energies, forces and stresses, and our own optimiser moves the atoms and the cell, with the stress corrected for the finite cutoff."}, "values": {"volume_Å3_per_atom": 8.17, "density_g_per_cm3": 6.56, "formation_energy_eV_per_atom": 0.141, "band_gap_eV": 0.57, "least_direct_gap_eV": 1.72, "magnetic_order": "none"}, "structure": {"cell": {"a": 2.86, "c": 4.612}, "sites": [["Cu", "2b", "1/3", "2/3", 0], ["H", "2b", "1/3", "2/3", 0.3787]], "relaxed_in": "optB88-vdW", "starting_structure": "a measured one from the Crystallography Open Database", "before_relaxation": {"space_group": "P6_3mc", "cell": {"a": 2.893, "c": 4.614}, "sites": [["Cu", "2b", "1/3", "2/3", 0], ["H", "2b", "1/3", "2/3", 0.385]]}}, "measured": ["Measured at an unlisted temperature: a = 2.893 Å and c = 4.614 Å (Wyckoff, Crystal Structures, volume 1, 1963; COD 9008866). The relaxed volume is 2.3% smaller. In the measured cell, the relaxed fractional coordinates put every atom within 0.02 Å of its measured place."], "notes_on_the_results": {"notes": ["Relaxed CuH: space group P6_3mc, 4 atoms in the primitive cell, 8.17 Å³ per atom, 6.56 g/cm³", "Neighbours: Cu has 4 H (3 at 1.74 and 1 at 1.75 Å) and 12 Cu (6 at 2.84 and 6 at 2.86 Å) [CuH₄ tetrahedron]. H has 4 Cu (3 at 1.74 and 1 at 1.75 Å).", "Formation energy: 0.141 eV per atom, from fcc Cu (space group Fm-3m) and H₂ molecules.", "Magnetism: no moments survive from a start with parallel spins.", "Band gap (optB88-vdW): 0.57 eV, indirect, from a point near k = (0.25, 0.24, 0) to Γ. The least direct gap is 1.72 eV, at a point near k = (0.33, 0.32, 0). Here k is in the reciprocal axes of the conventional cell."]}, "run_times": {"this_calculation": ["VASP, optB88-vdW single point, 3 runs (4 atoms): from 11 s (196 k-points, spin-polarised, light settings) to 19 s (847 k-points) on 16 vCPUs (Intel Xeon), summing to 48 s.", "The learned potential PET-OMat, finite-difference Hessian to precondition DFT's relaxation (4 atoms): 11 s on 4 vCPUs (AMD EPYC).", "VASP, optB88-vdW relaxation (4 atoms, 320 k-points, 4 steps): 37 s on 16 vCPUs (Intel Xeon).", "VASP, optB88-vdW single point with band energies, 4 runs (4 atoms, 847 k-points): from 18 s (bands at 28 k-points) to 38 s (bands at 383 k-points) on 16 vCPUs, summing to 96 s.", "Together these used 49 vCPU-minutes."]}}